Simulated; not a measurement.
{"formula": "Tl3Pu2SbSe6", "space_group": "C2/m", "property": "band gap", "method": {"name": "HSE06, without phonons or spin–orbit coupling", "program": "dft", "known_error": "We have no test on such magnets, and in our tests on four magnetic dioxides of actinides HSE06 missed the measured gap by 0.3 eV on average."}, "notes": ["Whether the gap is direct is judged in the zone of the magnetic cell, which is twice as large as the crystal's primitive cell and folds its bands.", "Spin–orbit coupling, which is left out, may narrow this gap.", "In our tests on 202 insulators with thallium, it took 0.15 eV off the gap in the median, and up to 1.0.", "HSE06 with spin–orbit coupling isn't set up here for magnets.", "The remaining notes are on the crystal's structure and ground state.", "A partly filled 5f shell has several states in r²SCAN, and a calculation can end in one that is up to 0.1 eV per atom above the lowest, with another gap and another ranking of the magnetic orders.", "r²SCAN puts the filled 5f levels of plutonium too high and the empty ones too low, so the real gap may be much wider than r²SCAN's.", "The ground state's band edges weren't searched for again with spin–orbit coupling, so its gap with that may be too wide. The ground state's two gaps alone don't show whether spin–orbit coupling has inverted the bands.", "r²SCAN+rVV10 can choose the wrong magnetic order, or give one to a crystal that really has none."], "caution": "The crystal's structure or ground state is in some doubt; see the notes after the results.", "structure": {"cell": {"a": 7.3, "b": 12.817, "c": 7.94, "beta": 108.24}, "sites": [["Tl", "2a", 0, 0, 0], ["Tl", "4g", 0, 0.3301, 0], ["Pu", "4h", 0, 0.1661, 0.5], ["Sb", "2d", 0, 0.5, 0.5], ["Se", "4i", 0.2402, 0, 0.7116], ["Se", "8j", 0.2337, 0.3359, 0.7076]], "relaxed_in": "r²SCAN+rVV10", "starting_structure": "a calculated one from the Alexandria database"}, "values": {"band_gap_eV": 1.33, "gap_type": "direct", "least_direct_gap_eV": 1.33, "band_gap_with_spin_orbit_eV": null}, "ground_state": {"method": "r²SCAN+rVV10", "program": "dft", "energy_above_hull_meV_per_atom": 4, "band_gap_eV": 0.71, "band_gap_with_spin_orbit_eV": 0.47, "magnetic_order": "antiferromagnetic"}, "notes_on_the_results": {"notes": ["The remaining notes are on the crystal's structure and ground state.", "The ground state's moments on plutonium are the spins alone, without the orbital moments that spin–orbit coupling brings. The real moments on plutonium, and their order, may be quite different, or they may vanish."]}, "run_times": {"this_property": ["HSE06 single point with band energies, 2 runs (24 atoms, 12 k-points, bands at 3 k-points, spin-polarised): 18 to 21 min each on 32 vCPUs (Intel Xeon).", "PBEsol+U single point, 2 runs (24 atoms, 4 k-points, spin-polarised): 88 s to 3.5 min each on 4 vCPUs (Intel Xeon).", "PBEsol+U search for the lowest filling of the orbitals (24 atoms, 4 k-points, spin-polarised, light settings): 22 min on 4 vCPUs (Intel Xeon).", "Together these used 23 vCPU-hours."]}}